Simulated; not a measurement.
{"formula": "YTaO4", "space_group": "P2/c", "property": "the band gap in LAK, TASK, mTASK or HLE17, semilocal stand-ins for a hybrid", "method": {"name": "a meta-GGA made for gaps, starting from the crystal as relaxed in r²SCAN", "program": "VASP 6.6.1", "settings": {"functional": "LAK"}, "run_in": "LAK", "in_general": "Each meta-GGA is self-consistent on the ground state's structure and magnetic order, without spin–orbit coupling. Against measured gaps, our mean signed errors for s–p semiconductors and for insulators over 4.5 eV were: TASK +0.1 and −0.5 eV, mTASK +0.4 and +0.5, LAK −0.2 and −2.4, HLE17 −0.3 and −1.7, and r²SCAN −0.6 and −2.5. All were low for oxides with empty d shells, and TASK averaged −0.7 in oxides and fluorides. VASP gives the levels, and our own scripts find the band edges. Any check in GPAW calls Libxc through a wrapper of our own for LAK and HLE17, and makes some of its PAW files afresh."}, "structure": {"cell": {"a": 5.115, "b": 5.459, "c": 5.305, "beta": 96.46}, "sites": [["Y", "2e", 0, 0.234, 0.25], ["Ta", "2f", 0.5, 0.6947, 0.25], ["O", "4g", 0.2512, 0.0841, 0.5994], ["O", "4g", 0.2683, 0.4367, 0.9925]], "relaxed_in": "r²SCAN", "starting_structure": "a measured one from the Crystallography Open Database"}, "values": {"band_gap_in_LAK_in_eV": 4.77, "excess_of_the_least_direct_gap_over_the_band_gap_in_LAK_in_eV": 0.4}, "notes_on_the_results": {"notes": ["Band gap in LAK, by VASP, on the structure that r²SCAN gave: 4.77 eV, indirect, from Γ to a point near k = (0.34, 0.5, 0.36). The least direct gap is 5.17 eV, at a point near k = (0.28, 0.29, 0.27). Here k is in the reciprocal axes of the conventional cell.", "Band gap in r²SCAN itself, by our DFT code in the ground state: 4.59 eV, indirect, from Γ to a point near k = (0.34, 0.5, 0.36)."]}, "run_times": {"this_calculation": ["VASP, LAK ground state and band-edge search (12 atoms, 72 k-points): 4.5 min on 16 vCPUs (AMD EPYC)."]}}